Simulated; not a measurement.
{"formula": "GeMoO4", "space_group": "I4_1md", "property": "dielectric response", "method": {"name": "r²SCAN+U (U = 2.7 eV on Mo) finite displacements for the vibrations and the Born charges, by forces and Berry phases, and HSE06 perturbation theory for the electronic permittivity, at 0 K, in its magnetic order", "program": "dft", "known_error": "In our tests of this method on magnetic insulators in which HSE06 gave a value, most of them with a U, the electronic permittivity was typically 5% from the measured one (12 crystals, whose mean errors reached 10%), and the static one typically 7% (15, many measured at room temperature, whose mean errors reached 21%), but no tested crystal had a moment on a 4d or 5d metal."}, "notes": ["Perturbation theory here doesn't take r²SCAN with spin, so the electronic permittivity is HSE06's, on the same structure.", "The indices and the reflectance, at normal incidence, hold well below the gap and above the vibrations, and the polarisability is by Clausius and Mossotti's relation. A single permittivity is a mean over directions, and the single index and the reflectance follow from the mean electronic permittivity. The principal indices are listed lowest first, and the birefringence is their spread.", "Tensors have x along a and y in the plane of a and b, and a Born tensor is that of the atom at its site's listed position, with a row for each direction of the field. An element's sites are numbered in the structure's order.", "The listed frequencies are harmonic, at Γ and transverse, with each degenerate set given once. Stability away from Γ wasn't calculated.", "The static permittivity is for a cell that keeps its shape, so it leaves out any part from a piezoelectric strain.", "The remaining notes are on the crystal's structure and ground state.", "The gap in r²SCAN+U may be too narrow, but a U on Mo or W can also open a gap in a crystal that is really a metal.", "r²SCAN+U can choose the wrong magnetic order, or give one to a crystal that really has none."], "caution": "Some of these results are doubtful; see the notes after them.", "structure": {"cell": {"a": 6.404, "c": 6.113}, "sites": [["Ge", "4a", 0, 0, 0], ["Mo", "4a", 0, 0, 0.4978], ["O", "8b", 0, 0.304, 0.0169], ["O", "8b", 0, 0.3067, 0.485]], "relaxed_in": "r²SCAN+U (U = 2.7 eV on Mo)", "starting_structure": "a calculated one from the Alexandria database"}, "values": {"static_permittivity": 17.6, "electronic_permittivity": 6.92, "ionic_permittivity": 10.6, "refractive_index": 2.63, "principal_refractive_indices": [2.483, 2.702, 2.702], "birefringence": 0.219, "reflectance_below_the_gap": 0.202, "electronic_polarisability_Å3_per_formula_unit": 9.93, "static_permittivity_tensor": [[19.7, 0, 0], [0, 19.7, 0], [0, 0, 13.3]], "electronic_permittivity_tensor": [[7.3, 0, 0], [0, 7.3, 0], [0, 0, 6.16]], "born_charges_e": [{"site": "Ge", "mean": 4.57, "tensor": [[4.4, 0, 0], [0, 4.4, 0], [0, 0, 4.91]]}, {"site": "Mo", "mean": 5.15, "tensor": [[3.19, 0, 0], [0, 7.64, 0], [0, 0, 4.61]]}, {"site": "O1", "mean": -2.23, "tensor": [[-1.42, 0, 0], [0, -2.69, -0.13], [0, 0.41, -2.6]]}, {"site": "O2", "mean": -2.62, "tensor": [[-1.18, 0, 0], [0, -4.53, -0.25], [0, -0.16, -2.16]]}], "infrared_active_frequencies_cm-1": [166, 201, 286, 315, 323, 377, 460, 470, 525, 529, 562, 601, 646, 768], "permittivity_that_each_adds": [0.27, 0.07, 2.05, 3.27, 0.02, 0.13, 0.0, 2.13, 0.13, 0.53, 0.84, 1.2, 0.0, 0.0], "other_optical_frequencies_cm-1": [161, 202, 312, 326, 374, 432, 538, 570, 707, 801], "highest_polar_longitudinal_frequency_cm-1": 769}, "ground_state": {"method": "r²SCAN+U", "program": "dft", "energy_above_hull_meV_per_atom": 32, "magnetic_order": "ferromagnetic"}, "notes_on_the_results": {"notes": ["Of the 10.6 that the ions add to the mean permittivity, 3.27 comes from the vibration at 315 cm⁻¹ (kinetic energy 76% O and 22% Mo), 2.13 from that at 470 cm⁻¹ (75% O and 17% Mo) and 2.05 from that at 286 cm⁻¹ (77% O and 19% Ge). The lowest vibration that adds 0.1 or more is at 166 cm⁻¹ (49% Mo, 32% Ge and 19% O), and adds 0.27. The polar vibrations' mean frequency, weighted by what each adds and taken over inverse squares, is 346 cm⁻¹.", "The lowest optical vibration's kinetic energy is 100% O, and the highest one's 100% O.", "Where the gap without exact exchange is narrow or closed, as it is here, HSE06's electronic permittivity can be far off.", "For comparison, the crystal was relaxed again and calculated wholly in PBEsol, with a U of 4.38 eV on Mo. Its volume there is 0.2% larger. That gives a mean electronic permittivity of 7.29 and a static one of 17.7, with the lowest vibration at 152 cm⁻¹. That relaxation, and any run in PBEsol with phonons or Berry phases, count in this record's times, but not in its values.", "The remaining notes are on the crystal's structure and ground state.", "The gap depends on the magnetic order: on the k-points of the final runs in r²SCAN+U, an order with opposed spins at +10.7 meV per Mo has a gap about 0.5 eV wider than the given order's."]}, "run_times": {"this_property": ["r²SCAN+U finite-difference Γ-point phonons with their ground state (12 atoms, 192 k-points, spin-polarised): 5.0 min on 16 vCPUs (AMD EPYC).", "r²SCAN+U single point with Berry-phase polarisation, 5 runs (12 atoms, 7×7×7 k-mesh, spin-polarised): 88 s to 2.1 min each on 4 vCPUs (AMD EPYC), summing to 9.6 min.", "r²SCAN+U single point with Berry-phase polarisation, 10 runs (12 atoms, 7×7×7 k-mesh, spin-polarised): 47 to 96 s each on 16 vCPUs (AMD EPYC), summing to 12 min.", "HSE06 single point (12 atoms, 4×4×4 k-mesh, spin-polarised): 57 s on 16 vCPUs (AMD EPYC).", "HSE06 DFPT permittivity and Born charges with their ground state (12 atoms, 4×4×4 k-mesh, 6×6×6 k-mesh for the field's response in a reduced basis, 8×8×8 k-mesh for the sum of the electric susceptibility, 3×3×3 k-mesh for the exact exchange in that response, spin-polarised): 15 min on 32 vCPUs (AMD EPYC).", "PBEsol+U single point, 10 runs (12 atoms, spin-polarised): from 5 s (45 k-points, light settings) to 15 s (72 k-points) on 4 vCPUs (AMD EPYC), summing to 92 s.", "PBEsol+U search for the lowest filling of the orbitals, 2 runs (12 atoms, 3×3×3 k-mesh, spin-polarised, light settings): 4 to 16 s each on 4 vCPUs (AMD EPYC).", "PBEsol+U relaxation (12 atoms, 192 k-points, spin-polarised, 6 steps): 29 s on 4 vCPUs (AMD EPYC).", "PBEsol+U single point with band energies (12 atoms, 7×7×7 k-mesh, bands at 95 k-points, spin-polarised): 13 s on 16 vCPUs (AMD EPYC).", "PBEsol+U single point with band energies (12 atoms, 7×7×7 k-mesh, bands at 12 k-points, spin-polarised): 17 s on 4 vCPUs (AMD EPYC).", "PBEsol+U DFPT Γ-point phonons, permittivity and Born charges with their ground state (12 atoms, 192 k-points, 384-point k-mesh for the field's response in a reduced basis, 640-point k-mesh for the sum of the electric susceptibility, spin-polarised): 4.6 min on 16 vCPUs (AMD EPYC).", "Together these used 15 vCPU-hours."]}}